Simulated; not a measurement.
{"formula": "Mn2FePd5", "space_group": "I4/mmm", "property": "plasma frequency and Fermi velocity", "method": {"name": "r²SCAN", "program": "The DFT code and BoltzTraP2 26.3.1", "known_error": "In our tests on 28 metals, its plasma frequencies missed the measured ones by 13% in the median and were mostly too high, most of all in the magnets Fe and FeSn, at 1.7 and 2.6 times the measured."}, "notes": ["BoltzTraP2 interpolated the bands from 405 irreducible k-points. The sums over the Fermi surface are at 300 K, without spin–orbit coupling. The plasma frequency is Drude's, unscreened. All electrons are taken to have one mean free path λ, which isn't calculated. Correlations that make electrons heavier are left out.", "These are the figures of the magnetic order that is given, and can change much with that order.", "The remaining notes are on the crystal's structure and ground state.", "r²SCAN puts the magnetic metals Cr, Fe and Co too low in energy beside many of their compounds, so one that has been made can seem unstable, most of all where that element is among its competing phases.", "r²SCAN can give a metal moments that are too large, or that the real one lacks, and can choose the wrong order."], "structure": {"cell": {"a": 5.643, "c": 7.335}, "sites": [["Mn", "4c", 0, 0.5, 0], ["Fe", "2a", 0, 0, 0], ["Pd", "2b", 0, 0, 0.5], ["Pd", "8f", 0.25, 0.25, 0.25]], "relaxed_in": "r²SCAN", "starting_structure": "a calculated one from the Alexandria database"}, "values": {"plasma_frequency_eV": 3.57, "rms_fermi_velocity_1e5_m_per_s": 3.61, "resistivity_times_mean_free_path_1e-16_ohm_m2": 16.2, "lowest_plasma_frequency_eV": 3.34, "highest_plasma_frequency_eV": 3.98, "resistivity_times_mean_free_path_along_best_axis_1e-16_ohm_m2": 12.7, "resistivity_times_mean_free_path_along_worst_axis_1e-16_ohm_m2": 18.7, "spin_polarisation_of_current_percent": -1}, "ground_state": {"method": "r²SCAN", "program": "dft", "energy_above_hull_meV_per_atom": 61, "magnetic_order": "ferrimagnetic"}, "notes_on_the_results": {"notes": ["The plasma frequency is 3.34 eV in the ab plane and 3.98 along c, with a root mean square of 3.57.", "The resistivity times λ is 18.7 × 10⁻¹⁶ Ω m² in the ab plane and 12.7 along c, with a harmonic mean of 16.2.", "The mean plasma frequency is 2.51 eV for the majority spin and 2.54 eV for the minority spin, which add in squares. In these sums the two spins have 0.43 and 0.12 states per eV and atom, with root-mean-square velocities of 2.87 and 5.46 × 10⁵ m/s. With one relaxation time, the current's spin polarisation is 1%, in favour of the minority spin."]}, "run_times": {"this_property": ["r²SCAN single point with band energies, 5 runs (8 atoms, 9×9×9 k-mesh, spin-polarised): from 24 s (bands at 320 k-points) to 38 s (bands at 405 k-points) on 16 vCPUs (AMD EPYC), summing to 2.5 min.", "BoltzTraP2, band interpolation and Boltzmann transport, 3 runs (8 atoms, 18 bands): from 15 s (75 irreducible k-points) to 15 s (405 irreducible k-points) on 4 vCPUs (Intel Xeon), summing to 45 s.", "Together these used 44 vCPU-minutes."]}}